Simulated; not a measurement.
{"material": "amorphous Hf₀.₉Si₀.₁O₁.₇₁N₀.₁₉ on GaN", "family": "amorphous insulators on GaN and silicon carbide", "design": {"channel": "GaN", "host": "Hf", "guest": "Si", "share": 0.1, "nitrogen": 0.1}, "what": "one periodic stack of amorphous Hf₀.₉Si₀.₁O₁.₇₁N₀.₁₉ and GaN(0001), with two interfaces", "formula": "Ga120Hf33H18N128O71Si4", "method": "Quenched from the melt with the learned potential PET-MAD, and partly relaxed in r²SCAN with the channel's inner planes held. The barriers use this stack's line-up, HSE06 edges for the channel, and dielectric-dependent PBE0 edges for the vibrating glass. The channel is two mirrored halves, whose backs are capped with hydrogen and face each other across a gap.", "check_against_measurements": {"summary": "Barriers for holes were compared with 18 photoemission values from three groups, mostly of simple oxides on GaN. A change of insulator within one group's values was 0.63 eV off, against 1.03 eV for predicting no change, but among the metal oxides alone it was hardly better than predicting no change. Barriers for electrons failed the same check (1.6 eV off, no better than no change), and oxynitrides, the interface's own dipole and the other properties are unchecked.", "properties": {"barrier for holes": {"bar": "missed, with an error in a change of 0.63 eV, where 0.5 was allowed and predicting no change gives 1.03", "least_change_taken_as_resolved": "0.65 eV"}}, "failed": {"barrier for electrons": "an error in a change of 1.63 eV, against a bar of 0.50 and 1.60 for predicting no change"}}, "known_limit": "Against 12 measured cases on GaN and SiC, ten of this method's conduction edges were within about 0.8 eV, as often high as low. MgO's was about 3 eV too low, and that of an oxide of Al and Ti 1.5 eV too high. So a change in the barrier for electrons between insulators was no better than predicting none.", "caveats": ["By our own rule, a cell is partly crystallised if its cations' strongest Bragg peak is over half a perfect crystal's. Glassy ones have 0.15 to 0.4 of it, and some lie between.", "The hybrid's gaps of these glasses can miss those of real films by about 2 eV either way. Silica's is 9.9 eV against a measured 8.9 (Afanas'ev and Stesmans, 2000), and MgO's barriers on GaN are 2.3 eV for holes and 0.1 for electrons, against a measured 1.2 and 2.8 (Supardan and colleagues, 2019)."], "against_photoemission": "This very pair wasn't compared. In the check's HfO₂ on GaN, the barrier for holes is 0.31 eV above the median of 2 series of measurements (whose values span 1.3 eV). Nitrogen moves the valence edge, and this design may miss by another amount.", "quench_ps": 13.8, "partly_crystallised": false, "strongest_bragg_peak_of_the_cations": 0.453, "barriers_ev": {"electrons": 1.833, "holes": 0.479}, "r2scan_gap_at_one_k_point_ev": 2.362, "largest_force_left_ev_angstrom": 0.067, "structure_from_learned_potential": {"lattice_angstrom": [[9.567, 5.524, 0.0], [-9.567, 5.524, 0.0], [0.0, 0.0, 44.769]], "sites_fractional": [["Ga", 0.9969, 0.496, 0.6272], ["Ga", 0.1639, 0.8307, 0.6257], ["Ga", 0.0022, 0.9996, 0.63], ["Ga", 0.1668, 0.3308, 0.6272], ["Ga", 0.3321, 0.6599, 0.6248], ["Ga", 0.3293, 0.1602, 0.6283], ["Ga", 0.4987, 0.5004, 0.6267], ["Ga", 0.6689, 0.8303, 0.6279], ["Ga", 0.497, 0.9925, 0.6272], ["Ga", 0.666, 0.3317, 0.6191], ["Ga", 0.8351, 0.6703, 0.624], ["Ga", 0.8338, 0.1652, 0.6274], ["N", 0.1653, 0.6631, 0.6125], ["N", 0.334, 0.9958, 0.6126], ["N", 0.166, 0.1648, 0.613], ["N", 0.3317, 0.4957, 0.611], ["N", 0.5012, 0.8286, 0.6126], ["N", 0.4969, 0.3303, 0.6136], ["N", 0.6647, 0.6644, 0.612], ["N", 0.8352, 0.9985, 0.6135], ["N", 0.6631, 0.162, 0.6126], ["N", 0.8316, 0.4996, 0.6111], ["N", 0.0036, 0.8372, 0.6113], ["N", 0.9992, 0.3312, 0.6132], ["Ga", 0.1665, 0.6664, 0.5687], ["Ga", 0.3335, 0.9995, 0.569], ["Ga", 0.1656, 0.1658, 0.5695], ["Ga", 0.3325, 0.499, 0.5682], ["Ga", 0.5006, 0.8325, 0.5689], ["Ga", 0.4972, 0.3328, 0.5684], ["Ga", 0.6658, 0.6667, 0.5686], ["Ga", 0.8343, 0.9994, 0.5696], ["Ga", 0.6662, 0.164, 0.5681], ["Ga", 0.8348, 0.5015, 0.5674], ["Ga", 0.0014, 0.8355, 0.5684], ["Ga", 0.0003, 0.333, 0.5692], ["N", 0.0, 0.5, 0.5544], ["N", 0.1667, 0.8333, 0.5544], ["N", 0.0, 0.0, 0.5544], ["N", 0.1667, 0.3333, 0.5544], ["N", 0.3333, 0.6667, 0.5544], ["N", 0.3333, 0.1667, 0.5544], ["N", 0.5, 0.5, 0.5544], ["N", 0.6667, 0.8333, 0.5544], ["N", 0.5, 0.0, 0.5544], ["N", 0.6667, 0.3333, 0.5544], ["N", 0.8333, 0.6667, 0.5544], ["N", 0.8333, 0.1667, 0.5544], ["Ga", 0.0, 0.5, 0.5107], ["Ga", 0.1667, 0.8333, 0.5107], ["Ga", 0.0, 0.0, 0.5107], ["Ga", 0.1667, 0.3333, 0.5107], ["Ga", 0.3333, 0.6667, 0.5107], ["Ga", 0.3333, 0.1667, 0.5107], ["Ga", 0.5, 0.5, 0.5107], ["Ga", 0.6667, 0.8333, 0.5107], ["Ga", 0.5, 0.0, 0.5107], ["Ga", 0.6667, 0.3333, 0.5107], ["Ga", 0.8333, 0.6667, 0.5107], ["Ga", 0.8333, 0.1667, 0.5107], ["N", 0.1667, 0.6667, 0.4964], ["N", 0.3333, 1.0, 0.4964], ["N", 0.1667, 0.1667, 0.4964], ["N", 0.3333, 0.5, 0.4964], ["N", 0.5, 0.8333, 0.4964], ["N", 0.5, 0.3333, 0.4964], ["N", 0.6667, 0.6667, 0.4964], ["N", 0.8333, 1.0, 0.4964], ["N", 0.6667, 0.1667, 0.4964], ["N", 0.8333, 0.5, 0.4964], ["N", 0.0, 0.8333, 0.4964], ["N", 1.0, 0.3333, 0.4964], ["Ga", 0.1667, 0.6667, 0.4527], ["Ga", 0.3333, 1.0, 0.4527], ["Ga", 0.1667, 0.1667, 0.4527], ["Ga", 0.3333, 0.5, 0.4527], ["Ga", 0.5, 0.8333, 0.4527], ["Ga", 0.5, 0.3333, 0.4527], ["Ga", 0.6667, 0.6667, 0.4527], ["Ga", 0.8333, 1.0, 0.4527], ["Ga", 0.6667, 0.1667, 0.4527], ["Ga", 0.8333, 0.5, 0.4527], ["Ga", 0.0, 0.8333, 0.4527], ["Ga", 1.0, 0.3333, 0.4527], ["N", 0.0, 0.5, 0.4384], ["N", 0.1667, 0.8333, 0.4384], ["N", 0.0, 0.0, 0.4384], ["N", 0.1667, 0.3333, 0.4384], ["N", 0.3333, 0.6667, 0.4384], ["N", 0.3333, 0.1667, 0.4384], ["N", 0.5, 0.5, 0.4384], ["N", 0.6667, 0.8333, 0.4384], ["N", 0.5, 0.0, 0.4384], ["N", 0.6667, 0.3333, 0.4384], ["N", 0.8333, 0.6667, 0.4384], ["N", 0.8333, 0.1667, 0.4384], ["Ga", 0.0, 0.5, 0.3947], ["Ga", 0.1667, 0.8333, 0.3947], ["Ga", 0.0, 0.0, 0.3947], ["Ga", 0.1667, 0.3333, 0.3947], ["Ga", 0.3333, 0.6667, 0.3947], ["Ga", 0.3333, 0.1667, 0.3947], ["Ga", 0.5, 0.5, 0.3947], ["Ga", 0.6667, 0.8333, 0.3947], ["Ga", 0.5, 0.0, 0.3947], ["Ga", 0.6667, 0.3333, 0.3947], ["Ga", 0.8333, 0.6667, 0.3947], ["Ga", 0.8333, 0.1667, 0.3947], ["N", 0.1667, 0.6667, 0.3804], ["N", 0.3333, 1.0, 0.3804], ["N", 0.1667, 0.1667, 0.3804], ["N", 0.3333, 0.5, 0.3804], ["N", 0.5, 0.8333, 0.3804], ["N", 0.5, 0.3333, 0.3804], ["N", 0.6667, 0.6667, 0.3804], ["N", 0.8333, 1.0, 0.3804], ["N", 0.6667, 0.1667, 0.3804], ["N", 0.8333, 0.5, 0.3804], ["N", 0.0, 0.8333, 0.3804], ["N", 1.0, 0.3333, 0.3804], ["H", 0.3333, 1.0, 0.3576], ["H", 0.1667, 0.1667, 0.3576], ["H", 0.3333, 0.5, 0.3576], ["H", 0.5, 0.8333, 0.3576], ["H", 0.6667, 0.6667, 0.3576], ["H", 0.6667, 0.1667, 0.3576], ["H", 0.8333, 0.5, 0.3576], ["H", 0.0, 0.8333, 0.3576], ["H", 1.0, 0.3333, 0.3576], ["Ga", 0.0021, 0.5055, 0.0002], ["Ga", 0.1736, 0.8347, 0.0032], ["Ga", 0.0028, 0.0038, 0.0012], ["Ga", 0.1671, 0.3358, 0.0018], ["Ga", 0.3336, 0.6651, 0.0005], ["Ga", 0.3322, 0.1692, 0.0011], ["Ga", 0.5022, 0.5054, 0.999], ["Ga", 0.6678, 0.8409, 0.9989], ["Ga", 0.5026, 0.0077, 0.9993], ["Ga", 0.6693, 0.3394, 0.9988], ["Ga", 0.834, 0.6718, 0.0001], ["Ga", 0.8383, 0.1718, 0.9998], ["N", 0.1687, 0.6661, 0.0156], ["N", 0.3384, 0.0042, 0.0157], ["N", 0.1663, 0.1693, 0.0157], ["N", 0.3357, 0.5008, 0.015], ["N", 0.4999, 0.8375, 0.0127], ["N", 0.5027, 0.3388, 0.0135], ["N", 0.6677, 0.6739, 0.0137], ["N", 0.8346, 0.0028, 0.0141], ["N", 0.6714, 0.1733, 0.0136], ["N", 0.8344, 0.5047, 0.014], ["N", 0.0031, 0.836, 0.014], ["N", 0.0004, 0.3385, 0.0143], ["Ga", 0.1669, 0.666, 0.0587], ["Ga", 0.3349, 0.0009, 0.0586], ["Ga", 0.1668, 0.1668, 0.0587], ["Ga", 0.3342, 0.5001, 0.0582], ["Ga", 0.5001, 0.8341, 0.0574], ["Ga", 0.5009, 0.3345, 0.0575], ["Ga", 0.6665, 0.6676, 0.0576], ["Ga", 0.8332, 0.0001, 0.0579], ["Ga", 0.6675, 0.1679, 0.0575], ["Ga", 0.8333, 0.5004, 0.0578], ["Ga", 1.0, 0.8335, 0.0581], ["Ga", 0.9999, 0.334, 0.0581], ["N", 0.0, 0.5, 0.0723], ["N", 0.1667, 0.8333, 0.0723], ["N", 0.0, 0.0, 0.0723], ["N", 0.1667, 0.3333, 0.0723], ["N", 0.3333, 0.6667, 0.0723], ["N", 0.3333, 0.1667, 0.0723], ["N", 0.5, 0.5, 0.0723], ["N", 0.6667, 0.8333, 0.0723], ["N", 0.5, 0.0, 0.0723], ["N", 0.6667, 0.3333, 0.0723], ["N", 0.8333, 0.6667, 0.0723], ["N", 0.8333, 0.1667, 0.0723], ["Ga", 0.0, 0.5, 0.116], ["Ga", 0.1667, 0.8333, 0.116], ["Ga", 0.0, 0.0, 0.116], ["Ga", 0.1667, 0.3333, 0.116], ["Ga", 0.3333, 0.6667, 0.116], ["Ga", 0.3333, 0.1667, 0.116], ["Ga", 0.5, 0.5, 0.116], ["Ga", 0.6667, 0.8333, 0.116], ["Ga", 0.5, 0.0, 0.116], ["Ga", 0.6667, 0.3333, 0.116], ["Ga", 0.8333, 0.6667, 0.116], ["Ga", 0.8333, 0.1667, 0.116], ["N", 0.1667, 0.6667, 0.1303], ["N", 0.3333, 1.0, 0.1303], ["N", 0.1667, 0.1667, 0.1303], ["N", 0.3333, 0.5, 0.1303], ["N", 0.5, 0.8333, 0.1303], ["N", 0.5, 0.3333, 0.1303], ["N", 0.6667, 0.6667, 0.1303], ["N", 0.8333, 1.0, 0.1303], ["N", 0.6667, 0.1667, 0.1303], ["N", 0.8333, 0.5, 0.1303], ["N", 0.0, 0.8333, 0.1303], ["N", 1.0, 0.3333, 0.1303], ["Ga", 0.1667, 0.6667, 0.174], ["Ga", 0.3333, 1.0, 0.174], ["Ga", 0.1667, 0.1667, 0.174], ["Ga", 0.3333, 0.5, 0.174], ["Ga", 0.5, 0.8333, 0.174], ["Ga", 0.5, 0.3333, 0.174], ["Ga", 0.6667, 0.6667, 0.174], ["Ga", 0.8333, 1.0, 0.174], ["Ga", 0.6667, 0.1667, 0.174], ["Ga", 0.8333, 0.5, 0.174], ["Ga", 0.0, 0.8333, 0.174], ["Ga", 1.0, 0.3333, 0.174], ["N", 0.0, 0.5, 0.1883], ["N", 0.1667, 0.8333, 0.1883], ["N", 0.0, 0.0, 0.1883], ["N", 0.1667, 0.3333, 0.1883], ["N", 0.3333, 0.6667, 0.1883], ["N", 0.3333, 0.1667, 0.1883], ["N", 0.5, 0.5, 0.1883], ["N", 0.6667, 0.8333, 0.1883], ["N", 0.5, 0.0, 0.1883], ["N", 0.6667, 0.3333, 0.1883], ["N", 0.8333, 0.6667, 0.1883], ["N", 0.8333, 0.1667, 0.1883], ["Ga", 0.0, 0.5, 0.2321], ["Ga", 0.1667, 0.8333, 0.2321], ["Ga", 0.0, 0.0, 0.2321], ["Ga", 0.1667, 0.3333, 0.2321], ["Ga", 0.3333, 0.6667, 0.2321], ["Ga", 0.3333, 0.1667, 0.2321], ["Ga", 0.5, 0.5, 0.2321], ["Ga", 0.6667, 0.8333, 0.2321], ["Ga", 0.5, 0.0, 0.2321], ["Ga", 0.6667, 0.3333, 0.2321], ["Ga", 0.8333, 0.6667, 0.2321], ["Ga", 0.8333, 0.1667, 0.2321], ["N", 0.1667, 0.6667, 0.2463], ["N", 0.3333, 1.0, 0.2463], ["N", 0.1667, 0.1667, 0.2463], ["N", 0.3333, 0.5, 0.2463], ["N", 0.5, 0.8333, 0.2463], ["N", 0.5, 0.3333, 0.2463], ["N", 0.6667, 0.6667, 0.2463], ["N", 0.8333, 1.0, 0.2463], ["N", 0.6667, 0.1667, 0.2463], ["N", 0.8333, 0.5, 0.2463], ["N", 0.0, 0.8333, 0.2463], ["N", 1.0, 0.3333, 0.2463], ["H", 0.3333, 1.0, 0.2691], ["H", 0.1667, 0.1667, 0.2691], ["H", 0.3333, 0.5, 0.2691], ["H", 0.5, 0.8333, 0.2691], ["H", 0.6667, 0.6667, 0.2691], ["H", 0.6667, 0.1667, 0.2691], ["H", 0.8333, 0.5, 0.2691], ["H", 0.0, 0.8333, 0.2691], ["H", 1.0, 0.3333, 0.2691], ["Hf", 0.173, 0.9714, 0.9391], ["O", 0.5613, 0.8531, 0.7727], ["O", 0.5026, 0.5351, 0.9579], ["O", 0.479, 0.5139, 0.667], ["Hf", 0.0881, 0.5765, 0.7587], ["Hf", 0.811, 0.9869, 0.867], ["N", 0.7546, 0.1448, 0.7904], ["O", 0.1946, 0.827, 0.9622], ["Si", 0.8401, 0.2175, 0.823], ["O", 0.1572, 0.8131, 0.6681], ["O", 0.7195, 0.5653, 0.9071], ["O", 0.8603, 0.6471, 0.8486], ["O", 0.3699, 0.3854, 0.8588], ["O", 0.5903, 0.5715, 0.8344], ["Hf", 0.0445, 0.0667, 0.8082], ["O", 0.6155, 0.9029, 0.8941], ["O", 0.2361, 0.2896, 0.7853], ["O", 0.2265, 0.5116, 0.7625], ["O", 0.3133, 0.1266, 0.6679], ["Hf", 0.6855, 0.0362, 0.9321], ["O", 0.1876, 0.5213, 0.9101], ["O", 0.1627, 0.8435, 0.8546], ["N", 0.7152, 0.167, 0.8505], ["N", 0.9316, 0.9138, 0.8448], ["Si", 0.4659, 0.7502, 0.8913], ["O", 0.1799, 0.1489, 0.841], ["O", 0.3237, 0.9564, 0.7181], ["Hf", 0.8076, 0.7965, 0.6994], ["O", 0.3215, 0.6352, 0.6678], ["Hf", 0.5422, 0.1701, 0.8204], ["Hf", 0.0303, 0.1627, 0.9325], ["O", 0.8076, 0.8271, 0.8977], ["O", 0.1334, 0.6593, 0.7177], ["O", 0.0028, 0.8413, 0.7145], ["O", 0.6479, 0.6935, 0.7351], ["O", 0.9759, 0.3513, 0.746], ["Hf", 0.4497, 0.636, 0.7511], ["O", 0.3636, 0.8019, 0.9083], ["O", 0.8376, 0.8961, 0.7888], ["O", 0.3057, 0.6286, 0.9601], ["O", 0.2783, 0.7844, 0.772], ["O", 0.4855, 0.4689, 0.7653], ["Si", 0.7198, 0.2754, 0.8783], ["Hf", 0.6803, 0.0078, 0.6921], ["Hf", 0.1792, 0.6674, 0.9327], ["O", 0.2345, 0.1841, 0.7305], ["O", 0.0799, 0.0167, 0.9017], ["Hf", 0.9693, 0.8093, 0.8785], ["O", 0.1482, 0.977, 0.7905], ["O", 0.3979, 0.7403, 0.8585], ["O", 0.1582, 0.3268, 0.9606], ["O", 0.195, 0.3573, 0.6678], ["O", 0.8119, 0.6635, 0.9587], ["O", 0.9906, 0.1359, 0.7678], ["Hf", 0.1735, 0.025, 0.6981], ["O", 0.4662, 0.3197, 0.9048], ["Hf", 0.3144, 0.473, 0.9311], ["Hf", 0.8395, 0.5125, 0.9325], ["Hf", 0.9713, 0.6498, 0.6917], ["O", 0.8688, 0.1122, 0.9041], ["Hf", 0.1402, 0.3098, 0.7478], ["O", 0.0005, 0.5301, 0.9586], ["O", 0.9284, 0.1426, 0.8342], ["O", 0.0529, 0.6503, 0.8003], ["O", 0.8547, 0.1584, 0.9583], ["O", 0.6869, 0.8415, 0.6696], ["O", 0.6711, 0.8596, 0.9556], ["O", 0.7849, 0.5946, 0.7112], ["O", 0.9393, 0.3874, 0.822], ["Hf", 0.7594, 0.2809, 0.757], ["Hf", 0.3134, 0.7993, 0.6911], ["O", 0.6758, 0.3531, 0.9562], ["Hf", 0.4541, 0.9515, 0.7498], ["Hf", 0.399, 0.2473, 0.7618], ["Hf", 0.6963, 0.539, 0.7508], ["O", 0.6654, 0.8543, 0.8364], ["O", 0.4903, 0.9494, 0.6684], ["Hf", 0.3931, 0.4276, 0.8152], ["O", 0.9607, 0.5045, 0.6662], ["N", 0.4937, 0.6201, 0.9028], ["Hf", 0.5694, 0.4815, 0.8754], ["O", 0.3309, 0.4878, 0.7165], ["O", 0.415, 0.1298, 0.8561], ["O", 0.0282, 0.7143, 0.913], ["N", 0.3207, 0.142, 0.9604], ["O", 0.594, 0.3284, 0.7424], ["N", 0.657, 0.0883, 0.733], ["N", 0.3219, 0.0296, 0.9071], ["Hf", 0.2738, 0.1792, 0.8793], ["O", 0.8744, 0.5032, 0.7559], ["O", 0.7865, 0.6269, 0.7904], ["Hf", 0.8585, 0.5151, 0.8161], ["Hf", 0.4838, 0.1872, 0.9334], ["O", 0.4469, 0.0987, 0.7752], ["Hf", 0.3547, 0.9303, 0.8708], ["Hf", 0.2072, 0.8537, 0.8066], ["O", 0.8587, 0.7095, 0.6635], ["Hf", 0.4877, 0.8067, 0.817], ["O", 0.0133, 0.0001, 0.6712], ["O", 0.8121, 0.9688, 0.719], ["O", 0.6999, 0.3444, 0.7969], ["Si", 0.3336, 0.4939, 0.6801], ["O", 0.6267, 0.1606, 0.9051], ["O", 0.2055, 0.2831, 0.9084], ["Hf", 0.6728, 0.696, 0.9324], ["O", 0.539, 0.0447, 0.9579], ["O", 0.4486, 0.2852, 0.8069], ["N", 0.4154, 0.9427, 0.8234], ["O", 0.4403, 0.785, 0.722], ["Hf", 0.7723, 0.7516, 0.8212], ["O", 0.6596, 0.364, 0.8584], ["O", 0.8024, 0.1586, 0.6674], ["Hf", 0.7775, 0.0037, 0.7622], ["O", 0.0166, 0.0089, 0.959], ["O", 0.4178, 0.6161, 0.7996], ["O", 0.845, 0.3967, 0.8983]]}, "structure_after_r2scan": {"lattice_angstrom": [[9.567, 5.524, 0.0], [-9.567, 5.524, 0.0], [0.0, 0.0, 44.769]], "sites_fractional": [["Ga", 0.9951, 0.497, 0.6286], ["Ga", 0.1616, 0.8307, 0.627], ["Ga", 1.0, 0.9983, 0.6303], ["Ga", 0.1651, 0.331, 0.6274], ["Ga", 0.3309, 0.6599, 0.625], ["Ga", 0.3276, 0.16, 0.6284], ["Ga", 0.4975, 0.5002, 0.6267], ["Ga", 0.6671, 0.8303, 0.6276], ["Ga", 0.4944, 0.9918, 0.6273], ["Ga", 0.6652, 0.3317, 0.6199], ["Ga", 0.8352, 0.6697, 0.6249], ["Ga", 0.8319, 0.165, 0.6277], ["N", 0.1637, 0.6634, 0.6131], ["N", 0.3318, 0.9956, 0.6127], ["N", 0.1639, 0.1645, 0.6133], ["N", 0.3305, 0.4959, 0.6109], ["N", 0.4995, 0.8284, 0.6125], ["N", 0.4958, 0.3301, 0.6136], ["N", 0.6649, 0.6645, 0.6122], ["N", 0.8341, 0.9989, 0.6135], ["N", 0.6613, 0.1617, 0.6126], ["N", 0.8309, 0.4994, 0.6114], ["N", 0.0024, 0.8371, 0.6115], ["N", 0.9974, 0.3321, 0.6136], ["Ga", 0.1661, 0.6665, 0.5693], ["Ga", 0.3329, 0.9992, 0.5693], ["Ga", 0.1653, 0.1658, 0.5697], ["Ga", 0.3324, 0.4992, 0.5683], ["Ga", 0.5004, 0.8325, 0.5689], ["Ga", 0.4974, 0.3328, 0.5687], ["Ga", 0.6663, 0.6669, 0.5689], ["Ga", 0.8345, 0.9996, 0.5698], ["Ga", 0.666, 0.1641, 0.5683], ["Ga", 0.8349, 0.5016, 0.5679], ["Ga", 0.0014, 0.8356, 0.5687], ["Ga", 0.0002, 0.3335, 0.5696], ["N", 0.0, 0.5, 0.5544], ["N", 0.1667, 0.8333, 0.5544], ["N", 0.0, 0.0, 0.5544], ["N", 0.1667, 0.3333, 0.5544], ["N", 0.3333, 0.6667, 0.5544], ["N", 0.3333, 0.1667, 0.5544], ["N", 0.5, 0.5, 0.5544], ["N", 0.6667, 0.8333, 0.5544], ["N", 0.5, 0.0, 0.5544], ["N", 0.6667, 0.3333, 0.5544], ["N", 0.8333, 0.6667, 0.5544], ["N", 0.8333, 0.1667, 0.5544], ["Ga", 0.0, 0.5, 0.5107], ["Ga", 0.1667, 0.8333, 0.5107], ["Ga", 0.0, 0.0, 0.5107], ["Ga", 0.1667, 0.3333, 0.5107], ["Ga", 0.3333, 0.6667, 0.5107], ["Ga", 0.3333, 0.1667, 0.5107], ["Ga", 0.5, 0.5, 0.5107], ["Ga", 0.6667, 0.8333, 0.5107], ["Ga", 0.5, 0.0, 0.5107], ["Ga", 0.6667, 0.3333, 0.5107], ["Ga", 0.8333, 0.6667, 0.5107], ["Ga", 0.8333, 0.1667, 0.5107], ["N", 0.1667, 0.6667, 0.4964], ["N", 0.3333, 1.0, 0.4964], ["N", 0.1667, 0.1667, 0.4964], ["N", 0.3333, 0.5, 0.4964], ["N", 0.5, 0.8333, 0.4964], ["N", 0.5, 0.3333, 0.4964], ["N", 0.6667, 0.6667, 0.4964], ["N", 0.8333, 1.0, 0.4964], ["N", 0.6667, 0.1667, 0.4964], ["N", 0.8333, 0.5, 0.4964], ["N", 0.0, 0.8333, 0.4964], ["N", 1.0, 0.3333, 0.4964], ["Ga", 0.1667, 0.6667, 0.4527], ["Ga", 0.3333, 1.0, 0.4527], ["Ga", 0.1667, 0.1667, 0.4527], ["Ga", 0.3333, 0.5, 0.4527], ["Ga", 0.5, 0.8333, 0.4527], ["Ga", 0.5, 0.3333, 0.4527], ["Ga", 0.6667, 0.6667, 0.4527], ["Ga", 0.8333, 1.0, 0.4527], ["Ga", 0.6667, 0.1667, 0.4527], ["Ga", 0.8333, 0.5, 0.4527], ["Ga", 0.0, 0.8333, 0.4527], ["Ga", 1.0, 0.3333, 0.4527], ["N", 0.0, 0.5, 0.4384], ["N", 0.1667, 0.8333, 0.4384], ["N", 0.0, 0.0, 0.4384], ["N", 0.1667, 0.3333, 0.4384], ["N", 0.3333, 0.6667, 0.4384], ["N", 0.3333, 0.1667, 0.4384], ["N", 0.5, 0.5, 0.4384], ["N", 0.6667, 0.8333, 0.4384], ["N", 0.5, 0.0, 0.4384], ["N", 0.6667, 0.3333, 0.4384], ["N", 0.8333, 0.6667, 0.4384], ["N", 0.8333, 0.1667, 0.4384], ["Ga", 0.0, 0.5, 0.3947], ["Ga", 0.1667, 0.8333, 0.3947], ["Ga", 0.0, 0.0, 0.3947], ["Ga", 0.1667, 0.3333, 0.3947], ["Ga", 0.3333, 0.6667, 0.3947], ["Ga", 0.3333, 0.1667, 0.3947], ["Ga", 0.5, 0.5, 0.3947], ["Ga", 0.6667, 0.8333, 0.3947], ["Ga", 0.5, 0.0, 0.3947], ["Ga", 0.6667, 0.3333, 0.3947], ["Ga", 0.8333, 0.6667, 0.3947], ["Ga", 0.8333, 0.1667, 0.3947], ["N", 0.1667, 0.6667, 0.3804], ["N", 0.3333, 1.0, 0.3804], ["N", 0.1667, 0.1667, 0.3804], ["N", 0.3333, 0.5, 0.3804], ["N", 0.5, 0.8333, 0.3804], ["N", 0.5, 0.3333, 0.3804], ["N", 0.6667, 0.6667, 0.3804], ["N", 0.8333, 1.0, 0.3804], ["N", 0.6667, 0.1667, 0.3804], ["N", 0.8333, 0.5, 0.3804], ["N", 0.0, 0.8333, 0.3804], ["N", 1.0, 0.3333, 0.3804], ["H", 0.3333, 1.0, 0.3576], ["H", 0.1667, 0.1667, 0.3576], ["H", 0.3333, 0.5, 0.3576], ["H", 0.5, 0.8333, 0.3576], ["H", 0.6667, 0.6667, 0.3576], ["H", 0.6667, 0.1667, 0.3576], ["H", 0.8333, 0.5, 0.3576], ["H", 0.0, 0.8333, 0.3576], ["H", 1.0, 0.3333, 0.3576], ["Ga", 0.0021, 0.5042, 0.9999], ["Ga", 0.1741, 0.8337, 0.0029], ["Ga", 0.0032, 0.003, 0.0007], ["Ga", 0.1674, 0.3346, 0.0013], ["Ga", 0.3334, 0.6636, 0.0003], ["Ga", 0.3325, 0.1676, 0.0004], ["Ga", 0.5022, 0.5042, 0.9987], ["Ga", 0.6682, 0.8394, 0.9987], ["Ga", 0.5033, 0.0065, 0.999], ["Ga", 0.6695, 0.3379, 0.9984], ["Ga", 0.8338, 0.6701, 0.9999], ["Ga", 0.8387, 0.1703, 0.9995], ["N", 0.1687, 0.665, 0.0155], ["N", 0.339, 0.003, 0.0155], ["N", 0.1669, 0.1684, 0.0155], ["N", 0.3358, 0.4996, 0.0149], ["N", 0.5003, 0.8363, 0.0127], ["N", 0.5031, 0.3376, 0.0133], ["N", 0.6679, 0.6728, 0.0137], ["N", 0.8352, 0.0016, 0.014], ["N", 0.6721, 0.1722, 0.0135], ["N", 0.8345, 0.5033, 0.0138], ["N", 0.0035, 0.8351, 0.0138], ["N", 0.001, 0.3375, 0.0141], ["Ga", 0.1668, 0.6658, 0.0585], ["Ga", 0.3349, 0.0009, 0.0584], ["Ga", 0.1669, 0.1669, 0.0584], ["Ga", 0.334, 0.4998, 0.058], ["Ga", 0.5, 0.834, 0.0572], ["Ga", 0.5007, 0.3343, 0.0572], ["Ga", 0.6664, 0.6675, 0.0575], ["Ga", 0.8333, 0.0, 0.0578], ["Ga", 0.6675, 0.1678, 0.0574], ["Ga", 0.8332, 0.5001, 0.0576], ["Ga", 0.0, 0.8334, 0.0579], ["Ga", 0.9999, 0.3339, 0.0578], ["N", 0.0, 0.5, 0.0723], ["N", 0.1667, 0.8333, 0.0723], ["N", 0.0, 0.0, 0.0723], ["N", 0.1667, 0.3333, 0.0723], ["N", 0.3333, 0.6667, 0.0723], ["N", 0.3333, 0.1667, 0.0723], ["N", 0.5, 0.5, 0.0723], ["N", 0.6667, 0.8333, 0.0723], ["N", 0.5, 0.0, 0.0723], ["N", 0.6667, 0.3333, 0.0723], ["N", 0.8333, 0.6667, 0.0723], ["N", 0.8333, 0.1667, 0.0723], ["Ga", 0.0, 0.5, 0.116], ["Ga", 0.1667, 0.8333, 0.116], ["Ga", 0.0, 0.0, 0.116], ["Ga", 0.1667, 0.3333, 0.116], ["Ga", 0.3333, 0.6667, 0.116], ["Ga", 0.3333, 0.1667, 0.116], ["Ga", 0.5, 0.5, 0.116], ["Ga", 0.6667, 0.8333, 0.116], ["Ga", 0.5, 0.0, 0.116], ["Ga", 0.6667, 0.3333, 0.116], ["Ga", 0.8333, 0.6667, 0.116], ["Ga", 0.8333, 0.1667, 0.116], ["N", 0.1667, 0.6667, 0.1303], ["N", 0.3333, 1.0, 0.1303], ["N", 0.1667, 0.1667, 0.1303], ["N", 0.3333, 0.5, 0.1303], ["N", 0.5, 0.8333, 0.1303], ["N", 0.5, 0.3333, 0.1303], ["N", 0.6667, 0.6667, 0.1303], ["N", 0.8333, 1.0, 0.1303], ["N", 0.6667, 0.1667, 0.1303], ["N", 0.8333, 0.5, 0.1303], ["N", 0.0, 0.8333, 0.1303], ["N", 1.0, 0.3333, 0.1303], ["Ga", 0.1667, 0.6667, 0.174], ["Ga", 0.3333, 1.0, 0.174], ["Ga", 0.1667, 0.1667, 0.174], ["Ga", 0.3333, 0.5, 0.174], ["Ga", 0.5, 0.8333, 0.174], ["Ga", 0.5, 0.3333, 0.174], ["Ga", 0.6667, 0.6667, 0.174], ["Ga", 0.8333, 1.0, 0.174], ["Ga", 0.6667, 0.1667, 0.174], ["Ga", 0.8333, 0.5, 0.174], ["Ga", 0.0, 0.8333, 0.174], ["Ga", 1.0, 0.3333, 0.174], ["N", 0.0, 0.5, 0.1883], ["N", 0.1667, 0.8333, 0.1883], ["N", 0.0, 0.0, 0.1883], ["N", 0.1667, 0.3333, 0.1883], ["N", 0.3333, 0.6667, 0.1883], ["N", 0.3333, 0.1667, 0.1883], ["N", 0.5, 0.5, 0.1883], ["N", 0.6667, 0.8333, 0.1883], ["N", 0.5, 0.0, 0.1883], ["N", 0.6667, 0.3333, 0.1883], ["N", 0.8333, 0.6667, 0.1883], ["N", 0.8333, 0.1667, 0.1883], ["Ga", 0.0, 0.5, 0.2321], ["Ga", 0.1667, 0.8333, 0.2321], ["Ga", 0.0, 0.0, 0.2321], ["Ga", 0.1667, 0.3333, 0.2321], ["Ga", 0.3333, 0.6667, 0.2321], ["Ga", 0.3333, 0.1667, 0.2321], ["Ga", 0.5, 0.5, 0.2321], ["Ga", 0.6667, 0.8333, 0.2321], ["Ga", 0.5, 0.0, 0.2321], ["Ga", 0.6667, 0.3333, 0.2321], ["Ga", 0.8333, 0.6667, 0.2321], ["Ga", 0.8333, 0.1667, 0.2321], ["N", 0.1667, 0.6667, 0.2463], ["N", 0.3333, 1.0, 0.2463], ["N", 0.1667, 0.1667, 0.2463], ["N", 0.3333, 0.5, 0.2463], ["N", 0.5, 0.8333, 0.2463], ["N", 0.5, 0.3333, 0.2463], ["N", 0.6667, 0.6667, 0.2463], ["N", 0.8333, 1.0, 0.2463], ["N", 0.6667, 0.1667, 0.2463], ["N", 0.8333, 0.5, 0.2463], ["N", 0.0, 0.8333, 0.2463], ["N", 1.0, 0.3333, 0.2463], ["H", 0.3333, 1.0, 0.2691], ["H", 0.1667, 0.1667, 0.2691], ["H", 0.3333, 0.5, 0.2691], ["H", 0.5, 0.8333, 0.2691], ["H", 0.6667, 0.6667, 0.2691], ["H", 0.6667, 0.1667, 0.2691], ["H", 0.8333, 0.5, 0.2691], ["H", 0.0, 0.8333, 0.2691], ["H", 1.0, 0.3333, 0.2691], ["Hf", 0.173, 0.9698, 0.9387], ["O", 0.5539, 0.8525, 0.7733], ["O", 0.5019, 0.5326, 0.9578], ["O", 0.4739, 0.5097, 0.6667], ["Hf", 0.0829, 0.5726, 0.7582], ["Hf", 0.8078, 0.9862, 0.8662], ["N", 0.7484, 0.1441, 0.7891], ["O", 0.1942, 0.8258, 0.962], ["Si", 0.834, 0.2118, 0.8221], ["O", 0.157, 0.8188, 0.669], ["O", 0.7176, 0.5626, 0.9073], ["O", 0.8498, 0.6442, 0.8502], ["O", 0.3747, 0.3856, 0.859], ["O", 0.5887, 0.5655, 0.8325], ["Hf", 0.0426, 0.0648, 0.8078], ["O", 0.6152, 0.9009, 0.8942], ["O", 0.2339, 0.2852, 0.7842], ["O", 0.2202, 0.5065, 0.762], ["O", 0.3078, 0.1278, 0.6679], ["Hf", 0.686, 0.0339, 0.932], ["O", 0.188, 0.52, 0.9097], ["O", 0.1592, 0.8392, 0.8546], ["N", 0.7105, 0.1561, 0.8501], ["N", 0.9302, 0.9121, 0.8443], ["Si", 0.4648, 0.75, 0.8917], ["O", 0.1813, 0.1566, 0.84], ["O", 0.319, 0.9546, 0.7181], ["Hf", 0.8102, 0.8017, 0.6979], ["O", 0.3193, 0.6338, 0.6676], ["Hf", 0.537, 0.1649, 0.8186], ["Hf", 0.0312, 0.1611, 0.9316], ["O", 0.8064, 0.8258, 0.8978], ["O", 0.1341, 0.6558, 0.7172], ["O", 0.9974, 0.8315, 0.7151], ["O", 0.6465, 0.7017, 0.7387], ["O", 0.9696, 0.3488, 0.7472], ["Hf", 0.4459, 0.6361, 0.7515], ["O", 0.3638, 0.802, 0.909], ["O", 0.8334, 0.8935, 0.7883], ["O", 0.3037, 0.6259, 0.9601], ["O", 0.2671, 0.7783, 0.7712], ["O", 0.4827, 0.469, 0.7656], ["Si", 0.7191, 0.2685, 0.8774], ["Hf", 0.6723, 0.0046, 0.6919], ["Hf", 0.1788, 0.6652, 0.9324], ["O", 0.2306, 0.1797, 0.7299], ["O", 0.0792, 0.0171, 0.9014], ["Hf", 0.9676, 0.8101, 0.8786], ["O", 0.1405, 0.9666, 0.7914], ["O", 0.3969, 0.7445, 0.859], ["O", 0.158, 0.3243, 0.9603], ["O", 0.1906, 0.357, 0.6679], ["O", 0.8109, 0.6612, 0.9587], ["O", 0.9858, 0.1325, 0.7676], ["Hf", 0.1728, 0.0162, 0.6981], ["O", 0.4731, 0.3184, 0.9033], ["Hf", 0.3142, 0.4715, 0.9307], ["Hf", 0.8395, 0.5109, 0.9319], ["Hf", 0.9505, 0.6308, 0.6967], ["O", 0.8678, 0.1099, 0.9037], ["Hf", 0.1356, 0.3051, 0.7476], ["O", 0.9992, 0.527, 0.9584], ["O", 0.9241, 0.1379, 0.8326], ["O", 0.0381, 0.635, 0.7998], ["O", 0.8549, 0.1557, 0.9582], ["O", 0.6825, 0.8396, 0.669], ["O", 0.6709, 0.8575, 0.9557], ["O", 0.7548, 0.5952, 0.7085], ["O", 0.9309, 0.3813, 0.8235], ["Hf", 0.7544, 0.2796, 0.7546], ["Hf", 0.3048, 0.7932, 0.6914], ["O", 0.6755, 0.3506, 0.956], ["Hf", 0.4482, 0.949, 0.7503], ["Hf", 0.3982, 0.2494, 0.7606], ["Hf", 0.6923, 0.5423, 0.7503], ["O", 0.6624, 0.8481, 0.8363], ["O", 0.4841, 0.9472, 0.6681], ["Hf", 0.3873, 0.4216, 0.8152], ["O", 0.956, 0.5036, 0.6675], ["N", 0.4932, 0.6193, 0.9025], ["Hf", 0.5753, 0.4814, 0.874], ["O", 0.3311, 0.4889, 0.7164], ["O", 0.4147, 0.1279, 0.8551], ["O", 0.025, 0.7082, 0.9128], ["N", 0.3214, 0.1411, 0.9596], ["O", 0.5905, 0.3311, 0.741], ["N", 0.6503, 0.0864, 0.7324], ["N", 0.3204, 0.0286, 0.9064], ["Hf", 0.2755, 0.18, 0.8784], ["O", 0.8769, 0.5138, 0.7433], ["O", 0.7928, 0.6234, 0.79], ["Hf", 0.8463, 0.5048, 0.8193], ["Hf", 0.4855, 0.1862, 0.9326], ["O", 0.4464, 0.102, 0.7741], ["Hf", 0.3532, 0.9279, 0.8702], ["Hf", 0.1939, 0.8392, 0.8069], ["O", 0.8645, 0.7071, 0.664], ["Hf", 0.4839, 0.8024, 0.8172], ["O", 0.0057, 0.9913, 0.6717], ["O", 0.8071, 0.9691, 0.7184], ["O", 0.7042, 0.3504, 0.7942], ["Si", 0.3306, 0.4926, 0.6802], ["O", 0.6248, 0.1558, 0.9044], ["O", 0.2084, 0.2826, 0.9082], ["Hf", 0.6724, 0.6943, 0.9321], ["O", 0.5402, 0.0434, 0.9579], ["O", 0.4494, 0.2851, 0.8061], ["N", 0.4075, 0.9372, 0.8219], ["O", 0.4394, 0.7873, 0.7218], ["Hf", 0.772, 0.7491, 0.8202], ["O", 0.6668, 0.3627, 0.8563], ["O", 0.7959, 0.156, 0.6674], ["Hf", 0.7729, 0.9994, 0.7619], ["O", 0.0175, 0.0086, 0.9588], ["O", 0.4088, 0.6113, 0.8002], ["O", 0.8407, 0.3912, 0.898]]}, "definitions": "The barrier for holes is the channel's valence edge less the insulator's, and that for electrons is the insulator's conduction edge less the channel's. By our own rule, the glass's valence edge passes over one filled level for every 20 anions, which in oxides usually puts it 0.2 to 0.7 eV under the highest, and with nitrogen can put it further. Its conduction edge passes over up to as many empty levels that are spread over fewer than ten atoms.", "run_times": ["r²SCAN and HSE06 on the channel's crystal (4 atoms): 11 s on 16 vCPUs (Intel Xeon).", "melt, quench and vibrations of the glass with PET-MAD, 6 runs (102 atoms): 1,376 to 2,090 s each on 4 vCPUs (AMD EPYC).", "r²SCAN relaxation of the glass in the DFT code, 6 runs (102 atoms): 232 to 1,057 s each on 16 vCPUs (Intel Xeon).", "levels of the glass in the DFT code, once with HSE06 and twice with dielectric-dependent PBE0, 6 runs (102 atoms): 679 to 947 s each on 16 vCPUs (Intel Xeon).", "melt and quench of the insulator on the channel with PET-MAD, 10 runs (284 atoms): 782 to 2,667 s each on 16 vCPUs (AMD EPYC, Intel Xeon).", "r²SCAN relaxation of the stack in the DFT code, 10 runs (374 atoms): 452 to 1,276 s each on 16 vCPUs (Intel Xeon)."]}